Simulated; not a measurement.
{"formula": "Rb2KGaF6", "space_group": "Fm-3m", "property": "Seebeck coefficient against doping and temperature", "of": {"carriers": "electrons"}, "method": {"name": "Boltzmann equation at a constant relaxation time, on r²SCAN's bands with spin–orbit coupling", "program": "The DFT code and BoltzTraP2 26.3.1", "known_error": "In our only tests with gaps over 1 eV in r²SCAN, on three oxides and TiCoSb, whose gaps reach 2.2 eV, it fell short of all 14 measured coefficients, typically by a third."}, "notes": ["BoltzTraP2 interpolated the bands from 36 k-points that symmetry leaves distinct, and misses further points near the edges by about 1 meV.", "Each mass is that of one parabolic band with as many electrons and the same conductivity or Seebeck coefficient.", "While one sign of carrier conducts, the coefficient depends on how the relaxation time changes with energy, and not on its length. The second set of values has scattering in proportion to the density of states, which in doped crystals missed measurements by more, nearly always falling short, and sometimes had the wrong sign.", "The highest power factor is sought among the dopings of 10¹⁷ to 10²¹ per cm³ that give the coefficient the carriers' own sign, and leave the Fermi level within 0.5 eV of the gap.", "Doping only moves the Fermi level in the static crystal's bands, which is crude at 10²¹ per cm³. Phonon drag and polarons are left out, and whether the crystal can be so doped or so heated isn't calculated.", "The remaining notes are on the crystal's structure and ground state.", "The gap of a halide in r²SCAN is typically 25 to 35% too narrow, by our tests."], "caution": "Some of these results are doubtful; see the notes after them.", "structure": {"cell": {"a": 8.79}, "sites": [["Rb", "8c", 0.25, 0.25, 0.25], ["K", "4a", 0, 0, 0], ["Ga", "4b", 0.5, 0.5, 0.5], ["F", "24e", 0.2843, 0, 0]], "relaxed_in": "r²SCAN", "starting_structure": "a calculated one from the Materials Project"}, "values": {"net_doping_per_cm3": [1e+18, 1e+19, 1e+20, 1e+21], "seebeck_coefficient_microvolt_per_K": {"300 K": [-407, -216, -70, null], "600 K": [-497, -301, -126, null], "900 K": [-550, -353, -168, null]}, "seebeck_coefficient_with_scattering_by_density_of_states_microvolt_per_K": {"300 K": [-358, -174, -46, null], "600 K": [-449, -255, -91, null], "900 K": [-502, -306, -127, null]}, "conductivity_over_relaxation_time_1e18_per_ohm_m_s": {"300 K": [0.055, 0.54, 5.3, null], "600 K": [0.054, 0.53, 5.2, null], "900 K": [0.053, 0.52, 5.1, null]}, "fermi_level_above_the_conduction_band_bottom_eV": {"300 K": [-0.06, 0.01, 0.15, null], "600 K": [-0.17, -0.04, 0.13, null], "900 K": [-0.3, -0.12, 0.11, null]}, "conductivity_mass_in_electron_masses": {"300 K": [0.52, 0.52, 0.53, null], "600 K": [0.53, 0.53, 0.54, null], "900 K": [0.54, 0.54, 0.55, null]}, "seebeck_mass_in_electron_masses": {"300 K": [0.51, 0.51, 0.52, null], "600 K": [0.51, 0.51, 0.52, null], "900 K": [0.52, 0.52, 0.52, null]}, "highest_power_factor_over_relaxation_time_1e10_W_per_m_K2_s": {"300 K": 3.0, "600 K": 8.3, "900 K": 15}, "doping_at_that_power_factor_per_cm3": {"300 K": 3e+19, "600 K": 9e+19, "900 K": 2e+20}, "seebeck_coefficient_at_that_power_factor_microvolt_per_K": {"300 K": -130, "600 K": -131, "900 K": -134}, "gap_of_these_bands_eV": 7.1}, "ground_state": {"method": "r²SCAN", "program": "dft", "energy_above_hull_meV_per_atom": 0, "magnetic_order": "none"}, "notes_on_the_results": {"notes": ["The bands have a gap of 7.10 eV, against a gap of 7.11 eV without spin–orbit coupling.", "Within 0.3 eV of their bottom, the conduction bands have minima at Γ (one valley).", "A null Seebeck coefficient at one doping is where the Fermi level would lie over 0.5 eV beyond the gap, which wasn't calculated."]}, "run_times": {"this_property": ["r²SCAN+SOC single point with band energies, 2 runs (10 atoms, 4×4×4 k-mesh): 7 s (bands at 16 k-points) and 15 s (bands at 38 k-points) on 16 vCPUs (Intel Xeon).", "r²SCAN+SOC single point with band energies (10 atoms, 4×4×4 k-mesh, bands at 10 k-points): 16 s on 4 vCPUs (Intel Xeon).", "BoltzTraP2, band interpolation and Boltzmann transport (10 atoms, 13 bands, 36 irreducible k-points): 7 s on 4 vCPUs (AMD EPYC).", "BoltzTraP2, band interpolation and search for valleys (10 atoms, 13 bands, 36 irreducible k-points): 3 s on 4 vCPUs (AMD EPYC).", "Together these used 7.6 vCPU-minutes."]}}